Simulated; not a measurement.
{"formula": "Cs3RbTc2O8", "space_group": "C2/m", "property": "magnetic ordering temperature, exchange couplings and magnons", "method": {"name": "r²SCAN fit to collinear orders' energies, with a classical Monte Carlo", "program": "The DFT code and UppASD 6.0.2", "known_error": "On insulators in our tests, it came within a quarter of the measured ordering temperature for 8 of 17, and was mostly too high."}, "notes": ["These values belong to the calculated collinear order, which may well not be the real one, and another order would have others.", "The couplings are from the energies of collinear orders, with the relaxed crystal held. 19 runs were made, in cells of up to 28 atoms. The k-meshes have 32 to 60 points.", "The model leaves out anisotropy, which can hold a collinear order against a small gain.", "The Curie–Weiss temperature is much rougher than an ordering temperature, and can have the wrong sign where couplings compete.", "A coupling's neighbours are the number of such pairs that an atom of its first site has, on average.", "With the same couplings, quantum spins S would have mean-field and Curie–Weiss temperatures (S + 1)/S times as large as these classical ones.", "The remaining notes are on the crystal's structure and ground state.", "r²SCAN can choose the wrong magnetic order, or give one to a crystal that really has none."], "caution": "Some of these results are doubtful; see the notes after them.", "values": {"curie_temperature_K": null, "mean_field_temperature_K": null, "curie_weiss_temperature_K": 1.6, "model_keeps_the_order": false, "magnon_bandwidth_meV": null, "mean_spins_with_what_they_induce_μB": {"Tc": 1.0}, "chief_couplings": [{"pair": "Tc–Tc", "distance_Å": 5.15, "neighbours": 2, "J_meV": 0.42}, {"pair": "Tc–Tc", "distance_Å": 5.15, "neighbours": 1, "J_meV": -0.22}, {"pair": "Tc–Tc", "distance_Å": 6.22, "neighbours": 2, "J_meV": 0.06}, {"pair": "Tc–Tc", "distance_Å": 6.25, "neighbours": 1, "J_meV": -0.15}, {"pair": "Tc–Tc", "distance_Å": 6.51, "neighbours": 4, "J_meV": 0.16}, {"pair": "Tc–Tc", "distance_Å": 6.54, "neighbours": 2, "J_meV": -0.28}, {"pair": "Tc–Tc", "distance_Å": 8.29, "neighbours": 1, "J_meV": -0.05}, {"pair": "Tc–Tc", "distance_Å": 8.48, "neighbours": 2, "J_meV": -0.05}, {"pair": "Tc–Tc", "distance_Å": 8.96, "neighbours": 1, "J_meV": -0.13}]}, "structure": {"cell": {"a": 11.264, "b": 6.538, "c": 8.482, "beta": 90.3}, "sites": [["Cs", "2a", 0, 0, 0], ["Cs", "4i", 0.3344, 0, 0.3372], ["Rb", "2c", 0, 0, 0.5], ["Tc", "4i", 0.3324, 0, 0.7925], ["O", "4i", 0.1839, 0, 0.7197], ["O", "4i", 0.3238, 0, 0.998], ["O", "8j", 0.0933, 0.2851, 0.2881]], "relaxed_in": "r²SCAN", "starting_structure": "a calculated one from the Alexandria database"}, "ground_state": {"method": "r²SCAN", "program": "dft", "energy_above_hull_meV_per_atom": 7, "magnetic_order": "ferromagnetic", "kind_of_order_is_decided_in_this_method": false}, "notes_on_the_results": {"notes": ["Some of its fitted couplings may be false, so none of these values can be relied on.", "They are fitted to E = −Σ J e·e over pairs of unit vectors, so a positive J favours parallel spins. There are 9 couplings, out to 9.0 Å, which take in those of longer bonds. The fit has no separate term for one bond within that reach, at 8.32 Å, so its coupling is either missing or taken in by others. The fit misses the energies by 0.00 meV per spin, where those energies span 1.9 meV per spin. One of the orders lies 0.25 meV per spin below the calculated order.", "All of one atom's couplings add up to: Tc +0.43 meV.", "Cooled in UppASD, the model ends in a spiral with a period of about 14 Å, 0.33 meV per spin below this order. That gain is 60.9% of the cooled state's energy. In that state the Tc–Tc pairs at 6.25 Å that are parallel in this order have a mean cosine of −1.00, and the Tc–Tc pairs at 6.54 Å that are parallel in this order have a mean cosine of −0.22.", "In a classical Monte Carlo (UppASD) the cooled state orders at 2.1 K, against 4.2 K in mean field. Since that state isn't the collinear order that was calculated, neither of its temperatures is given as a value.", "The fit has strong couplings of opposite signs at about 6.5 Å. They may stand in for a longer bond that it lacks, in which case its ordering temperature and magnons may be far off.", "The remaining notes are on the crystal's structure and ground state.", "The crystal's relaxation began in space group P-3m1 with 14 atoms in the primitive cell, and didn't keep that symmetry.", "The magnetic order is undecided, since the lowest states are too close to rank with confidence.", "Without a U, the gap in r²SCAN of a compound with moments on an open d shell can be several times too narrow."]}, "run_times": {"this_property": ["r²SCAN single point, 2 runs (14 atoms, 60 k-points, spin-polarised): 30 to 49 s each on 4 vCPUs (Intel Xeon).", "r²SCAN single point, 17 runs (28 atoms, spin-polarised): from 8 s to 58 s (both of those: 32 k-points) on 16 vCPUs, summing to 7.8 min.", "UppASD, classical Heisenberg Monte Carlo temperature scan with the model's ground state (2 spins and 16 couplings per cell, supercells of some thousands of spins): 16 s on 16 vCPUs (Intel Xeon).", "Together these used 2.3 vCPU-hours."]}}